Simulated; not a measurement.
{"fragment": "CO2", "formula": "CO2", "covered_by": "CO*, 4 in the cell, or 3.6 a nm²", "face": "CoSi₂(111)", "about": "Part of a network of reactions for the thermal atomic layer deposition of CoSi2 on itself. The slab was cut from the crystal at rev-vdW-DF2's lattice (a = 5.349 Å), and is 10.7 Å thick, with its lowest 50% of atoms held and Si outermost. In rev-vdW-DF2 it had the lowest surface energy of 18 endings of 9 low-index faces that aren't polar, each in its smallest cell, at chemical potentials midway between those of the film's equilibria with its two neighbouring solids. In rev-vdW-DF2's tests of this slab with Cl, CO and an adatom, a finer k-mesh than the energies' moved an energy of adsorption by up to 0.02 eV (1.6%), a wider cell (where the site was the same) by 0.01 eV (1.2%), and more held layers by 0.09 eV (7.5%), where the percentages are of those energies' mean size.", "method": "Plane-wave PAW DFT in our DFT code. rev-vdW-DF2 made the structures and vibrations, from starts that learned potentials proposed, and r²SCAN+rVV10, optB88-vdW and RPBE are single points on those structures. optB88-vdW is close kin to rev-vdW-DF2, so their agreement shows little. RPBE has no dispersion, so it binds large fragments too weakly, to the slab and to each other. A star marks what is adsorbed. Energies are electronic, with no zero-point energy unless they say so. PET-MAD ran with D3 dispersion. The slab is Co36Si72, with its lowest 54 atoms held, in a cell of 1.12 nm² by 27.5 Å, with a dipole correction. Its k-mesh is 2×2 shifted for structures and 3×3 shifted for energies, which are extrapolated from a Gaussian smearing of 0.2 eV. Each energy had a search for lower electronic states. rev-vdW-DF2's also tested for a magnet, and the other methods have spin only where it found one. In a bond or a structure the slab's atoms are marked (s) and the layer's (l), and z is from the slab's highest atom under the layer alone. Atoms count as bonded within 1.22 times the sum of their covalent radii plus 0.1 Å, and hollows of different stacking aren't told apart. Wavenumbers are with the slab held still, so by the reduced mass the stretch of a bond to one of its atoms is too low, by up to about half where that atom is much the lighter. The layer is held still too, so the stretch of a heavy atom's bond to one of its light atoms can be several times too low. The layer's copies are spectators, and whatever the equation names is added to them. Every structure has that same count, which stay whole on the slab but are arranged anew, and its energy is taken against the layer alone, as its own search arranged it, which needn't be the lowest way. What is added can squeeze the spectators into the rest of a small cell, which can cost more than on a wide face at this coverage. Only a metal atom that is added, bare or in a complex, may bond to spectators, and not if one of its ligands is their like. Any other bond to one counts as another species, and so as another step. Whether such a layer would form, or last at a process's temperature, isn't tested here.", "the_layer_alone_in_rev-vdW-DF2": {"copies_by_their_bonds": {"C to 1 Co": 4}}, "known_errors": ["Against 9 binding energies of H, O and small molecules on Ru, Rh and Ir, derived from measurements, the mean absolute error was 0.33 eV (29% of the mean size) in rev-vdW-DF2, 0.49 (43%) in r²SCAN+rVV10, 0.33 (29%) in optB88-vdW and 0.29 (25%) in RPBE. In rev-vdW-DF2, all of them were too strong. RPBE's error is mostly that of NH₃ and two alkanes, which it binds too weakly or not at all. In rev-vdW-DF2, 7 differences between them of over 0.2 eV (0.61 on average) were 25% off, and 100% had the right sign. So rev-vdW-DF2 missed our pass mark (0.2 eV and 25%, with differences under 50% off and 85% right in sign). Trends between faces are barely tested. No measured case had a halogen, a precursor or a large ligand, or was on Mo or a compound.", "That check is of clean faces. Among spectators only two values were checked, water's binding among O on Ru and CO's barrier to burning among O on Rh (with 0.44 of a layer, against the measured 0.5), and the mean absolute error was 0.18 eV (20% of the mean size) in rev-vdW-DF2, 0.33 (37%) in r²SCAN+rVV10, 0.18 (21%) in optB88-vdW and 0.27 (30%) in RPBE. These are too few for a pass.", "A lower arrangement may exist. A fragment that is no step's reactant has seldom had such a start.", "Of 161 random states and tops on covered faces, a search twice as long from another seed found one lower by over 0.1 eV for 29 (18%), by 1.12 eV at most, and only a higher one for 25. It found one for 1 of the 2 that had none.", "In 14 random cases with no spin in the narrower cells, VASP's r²SCAN+rVV10 gave the saddles' heights over their two ends within 0.008 eV of this program's on average (1.0% of their mean size), and 0.04 eV at worst."], "search": "The learned potential PET-MAD relaxed 56 starts, and then 32 changes to the lowest. Another learned potential relaxed the lowest again. DFT relaxed 4 of the proposed structures.", "reaction": "CO2(g) → CO2*", "its_energy_eV": {"covered": {"rev-vdW-DF2": -0.85, "r²SCAN+rVV10": -1.17, "optB88-vdW": -0.81, "RPBE": 0.05, "range": "1.22 eV, 169% of their mean size (0.36 eV without RPBE)", "signs": "differ, but only by RPBE's"}, "clean": {"rev-vdW-DF2": -0.68, "r²SCAN+rVV10": -0.91, "optB88-vdW": -0.63, "RPBE": 0.07}}, "rise_from_the_clean_face_eV": {"rev-vdW-DF2": -0.18, "r²SCAN+rVV10": -0.26, "optB88-vdW": -0.18, "RPBE": -0.03, "range": "0.23 eV, 142% of their mean size (0.08 eV without RPBE)", "signs": "too near zero to tell"}, "in_rev-vdW-DF2": {"bonded": "O to 1 Si (×2); C to 1 Co and 2 Si", "bonded_on_the_clean_face": "O to 1 Si (×2); C to 1 Co and 2 Si", "bonds_to_the_slab_Å": {"O1–Si(s)": [1.82], "C2–Co(s)": [1.87], "C2–Si(s)": [2.23, 2.26], "O3–Si(s)": [1.83]}, "own_bonds_Å": {"O1–C2": 1.31, "C2–O3": 1.31}, "bader_charge_e": -1.43, "bader_charges_e": {"O1": -1.26, "C2": 1.09, "O3": -1.26}, "work_function_eV": {"the_layer_alone": 5.38, "with_it": 5.55}, "to_the_nearest_spectators_Å": ["O1–C(l) 2.84", "O1–C(l) 2.93", "O3–C(l) 2.95"], "structure_Å": "O1 0.00 0.00 1.74; C2 0.35 -1.13 1.17; O3 1.25 -1.89 1.73; Si(s) -0.13 0.78 0.10; Co(s) -0.10 -1.39 -0.63; Si(s) 1.86 -2.43 0.09; C(l) 1.94 2.05 1.40; C(l) -2.10 2.02 1.46; C(l) 1.76 -4.78 1.45"}, "run_times": ["a search for a fragment's layers with the learned potential PET-MAD (144 atoms): 5,457 s on 16 vCPUs (AMD EPYC).", "anneals by molecular dynamics, and relaxations with a learned potential, and not DFT (116 atoms): 148 s on one shared H100.", "relaxations with a learned potential, and not DFT, 2 runs (116 to 119 atoms): 1 s each on one shared H100.", "rev-vdW-DF2 relaxation of a slab in our DFT code, 8 runs (116 to 119 atoms): 87 to 162 s each on 16 vCPUs (AMD EPYC).", "rev-vdW-DF2 single point on a slab in our DFT code, with a search for lower electronic states, 3 runs (116 to 119 atoms): 50 to 395 s each on 16 vCPUs (AMD EPYC).", "a search for a fragment's poses with the learned potential PET-MAD (111 atoms): 875 s on 16 vCPUs (AMD EPYC).", "a search for a fragment's poses among spectators with the learned potential PET-MAD (119 atoms): 370 s on 16 vCPUs (AMD EPYC).", "r²SCAN+rVV10 single point on a slab in our DFT code, with a search for lower electronic states, 2 runs (116 to 119 atoms): 196 to 226 s each on 16 vCPUs (AMD EPYC).", "optB88-vdW single point on a slab in our DFT code, with a search for lower electronic states, 2 runs (116 to 119 atoms): 78 to 81 s each on 16 vCPUs (AMD EPYC).", "RPBE single point on a slab in our DFT code, with a search for lower electronic states, 2 runs (116 to 119 atoms): 49 to 81 s each on 16 vCPUs (AMD EPYC).", "rev-vdW-DF2 force constants of an adsorbate by finite differences in our DFT code (119 atoms): 433 s on 16 vCPUs (AMD EPYC)."]}